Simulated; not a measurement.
{"formula": "CrO3", "space_group": "Ama2", "property": "surface energy and band edges", "of": {"face": "(0 1 0)", "termination": "O, with O at 1.31 Å beneath it as cut"}, "method": {"name": "r²SCAN+rVV10 on a slab, with HSE06 for the band edges that are marked so", "program": "dft", "known_error": "In our tests on ten faces, ionisation energies were on average 0.4 eV off in HSE06 and 0.8 in r²SCAN, and up to 1.1 and 1.7 too low (MgO), and seven faces' affinities 0.3 and 0.4 eV off on average, and up to 0.9 and 1.2; the surface energy is untested."}, "notes": ["Layers, chains or molecules can stay where the learned potential left them, with forces under the limit, so the outer atoms' moves are unsure.", "The cut isn't flat, but goes round some atoms.", "The cut breaks no bond between nearest neighbours.", "The slab is bare and stoichiometric. A learned potential (PET-OMat) chose its cut and starting positions, from which r²SCAN+rVV10 relaxed it, with its middle held. A reconstruction may have been missed.", "The remaining notes are on the crystal's structure and ground state.", "The gap in r²SCAN+rVV10 is typically 20 to 30% too narrow, by our tests."], "structure": {"cell": {"a": 5.684, "b": 8.253, "c": 4.683}, "sites": [["Cr", "4b", 0.25, 0.1033, 0], ["O", "4a", 0, 0, 0.1158], ["O", "4b", 0.25, 0.1192, 0.6679], ["O", "4b", 0.25, 0.2778, 0.1313]], "relaxed_in": "r²SCAN+rVV10", "starting_structure": "a calculated one from the Materials Project", "slab": {"atoms": 40, "thickness_A": 20.6, "surface_cell": {"a": 4.68, "b": 5.68, "gamma": 90.0}}}, "values": {"surface_energy_J_per_m2": 0.19, "ionisation_energy_eV": 8.73, "electron_affinity_eV": 6.48, "ionisation_energy_hse06_eV": 9.54, "electron_affinity_hse06_eV": 6.13, "gap_at_face_eV": 2.25, "tensile_surface_stress_averaged_over_directions_N_per_m": 0.0, "outer_atoms_move_out_from_slab_middle_A": {"O": 0.05}}, "ground_state": {"method": "r²SCAN+rVV10", "program": "dft", "energy_above_hull_meV_per_atom": 43, "magnetic_order": "none"}, "run_times": {"this_property": ["The learned potential PET-OMat, first guess at the structure, which DFT may not use (8 atoms): 11 s on 4 vCPUs (AMD EPYC).", "The learned potential PET-OMat, screening and relaxations of candidate slabs, 5 runs (at most 128 atoms): from 91 s (1 face) to 7.4 min (12 faces) on 16 vCPUs (Intel Xeon), summing to 15 min.", "r²SCAN+rVV10 single point, 7 runs (cell with vacuum): from 11 s (48 atoms, 6 k-points) to 37 s (64 atoms, 15 k-points) on 16 vCPUs (AMD EPYC), summing to 3.1 min.", "r²SCAN+rVV10 single point, 7 runs: from 9 s (8 atoms, 132 k-points) to 36 s (24 atoms, 20 k-points, cell with vacuum) on 4 vCPUs (AMD EPYC), summing to 2.1 min.", "r²SCAN+rVV10 relaxation in a fixed cell, 4 runs (cell with vacuum): from 15 s (24 atoms, 12 k-points, 5 steps) to 50 s (64 atoms, 8 k-points, 7 steps) on 16 vCPUs (AMD EPYC), summing to 2.3 min.", "r²SCAN+rVV10 single point with band energies, 2 runs (cell with vacuum): 46 s (40 atoms, 20 k-points, bands at 28 k-points) and 86 s (64 atoms, 15 k-points, bands at 29 k-points) on 16 vCPUs (AMD EPYC).", "r²SCAN+rVV10 single point with band energies (8 atoms, 90 k-points, bands at 1 k-point): 9 s on 4 vCPUs (AMD EPYC).", "HSE06 single point with band energies (8 atoms, 90 k-points, bands at 2 k-points): 15 s on 16 vCPUs (AMD EPYC).", "HSE06 single point, 2 runs (cell with vacuum): 1.9 min (24 atoms, 9 k-points) and 19 min (48 atoms, 6 k-points) on 16 vCPUs (AMD EPYC).", "Together these used 12 vCPU-hours.", "These runs were for 5 cuts of its faces together."]}}